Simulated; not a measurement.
{"formula": "KAgZnBr4", "space_group": "P2_1/m", "property": "orbital make-up of the electronic states", "method": {"name": "r²SCAN+rVV10, with Löwdin's projections of the states", "program": "our DFT code", "known_error": "In our tests on 61 crystals, our DFT code and VASP agreed within 0.05 eV on a centre and 1 point on a share nine times in ten, but another choice of orbitals often changes a share by 10 to 60% of itself, and typically moves a centre by 0.1 eV, or by 0.3 for an early metal's d and 0.7 for a metal's p."}, "notes": ["Our DFT code projects the states on free atoms' orbitals, made orthogonal by Löwdin's method, and our own script averages over energy, so counts and shares are approximate.", "A shell's centre is the mean energy of the middle 80% of its filled states, over all its element's atoms, and its marks are the means around their 10% and 90% points. Its count includes its share of the bonds, so a formally empty shell has one too.", "In our tests against measurement (in arXiv:1505.05245 and arXiv:2007.11150), r²SCAN put the d states of Zn and Cd 1.6 to 3.2 eV too high.", "Energies are from the valence-band top, and states are counted down to −12 eV, or −17 for K 3p, Zn 3d and Br 4p. A shell may have gaps between its marks, so its centre is a mean and needn't be a level. Weight in a distant band can pull a mark far out, and the centre too.", "The shares of the highest filled and the lowest empty state are means over any states that are degenerate with them. Those within 0.3 eV can differ, since a flatter band nearby can outweigh that state.", "These states are calculated without spin–orbit coupling, which would split Br 4p.", "The remaining notes are on the crystal's structure and ground state.", "r²SCAN+rVV10 puts Cu's and Ag's filled d levels too high, so such a compound's gap is typically 1 to 2 eV too narrow, and can close."], "caution": "Some of these results are doubtful; see the notes after them.", "structure": {"cell": {"a": 6.565, "b": 7.326, "c": 8.711, "beta": 105.62}, "sites": [["K", "2e", 0.2269, 0.25, 0.0569], ["Ag", "2e", 0.1988, 0.25, 0.5426], ["Zn", "2e", 0.7785, 0.25, 0.6789], ["Br", "2e", 0.5329, 0.25, 0.4226], ["Br", "2e", 0.62, 0.25, 0.8947], ["Br", "4f", 0.0305, -0.0014, 0.7222]], "relaxed_in": "r²SCAN+rVV10", "starting_structure": "a calculated one from the Alexandria database"}, "values": {"filled_shells": {"K 3p": {"electrons_per_atom": 6.0, "centre_eV": -12.74, "lower_mark_eV": -12.8, "upper_mark_eV": -12.7}, "Ag 4d": {"electrons_per_atom": 9.9, "centre_eV": -1.88, "lower_mark_eV": -3.1, "upper_mark_eV": -0.5}, "Zn 3d": {"electrons_per_atom": 10.0, "centre_eV": -5.97, "lower_mark_eV": -6.1, "upper_mark_eV": -5.3}, "Br 4p": {"electrons_per_atom": 5.6, "centre_eV": -1.96, "lower_mark_eV": -3.9, "upper_mark_eV": -0.6}}, "shares_within_0.3_eV_of_the_valence_band_top_percent": {"Br 4p": 64, "Ag 4d": 34, "the rest": 1}, "shares_within_0.3_eV_of_the_conduction_band_bottom_percent": {"Br 4p": 12, "the rest": 88}, "shares_of_the_highest_filled_state_percent": {"Br 4p": 68, "Ag 4d": 31, "Zn 3d": 1, "the rest": 1}, "shares_of_the_lowest_empty_state_percent": {"Br 4p": 8, "the rest": 91}}, "ground_state": {"method": "r²SCAN+rVV10", "program": "our DFT code", "energy_above_hull_meV_per_atom": 28, "magnetic_order": "none"}, "notes_on_the_results": {"notes": ["The highest energy at which K 3p holds most of the states is −12.68 eV, and the next band begins 6.60 eV above that.", "The rest of the states lies in shells that aren't named, such as most elements' outer s, or in no orbital, as between the atoms. At the conduction-band bottom it is so large that the named shells are a poor description. Most metals' empty p shells aren't projected on, so their neighbours' counts and shares take in part of that weight."]}, "run_times": {"this_property": ["Our DFT code, r²SCAN+rVV10 single point with density of states (14 atoms, 48 k-points, 504-point k-mesh for the density of states): 43 s on 16 vCPUs (Intel Xeon)."]}}